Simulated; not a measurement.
{"formula": "LaPd2PtP", "space_group": "P4/nmm", "property": "electric field gradients and quadrupole couplings", "method": {"name": "r²SCAN", "program": "dft", "known_error": "In our tests on 74 crystals, 83 quadrupole couplings of various elements lay typically 10% from the measured ones, and within 25% four times in five, though small ones can be far off."}, "notes": ["Spin–orbit coupling is left out, which can move the gradients at and beside Pt. In our tests it moved some heavy elements' by next to nothing, and Bi's in Bi₂Se₃ by over half."], "caution": "Some of these results are doubtful; see the notes after them.", "values": {"sites": null}, "structure": {"origin_choice": 2, "cell": {"a": 5.804, "c": 5.505}, "sites": [["La", "2a", 0.75, 0.25, 0], ["Pd", "4e", 0, 0, 0.5], ["Pt", "2c", 0.25, 0.25, 0.1485], ["P", "2c", 0.25, 0.25, 0.7272]], "relaxed_in": "r²SCAN", "starting_structure": "a calculated one, made by putting other elements into a structure from the Materials Project or the Crystallography Open Database and relaxing it with the learned potential PET-OMat"}, "ground_state": {"method": "r²SCAN", "program": "dft", "energy_above_hull_meV_per_atom": 0, "magnetic_order": "none"}, "notes_on_the_results": {"notes": ["The gradients are for atoms at rest. Vzz is the tensor's principal value of largest size, in 10²¹ V/m², and η its asymmetry. C_Q is the size of eQVzz/h, for ¹³⁹La, which has spin 7/2 and Q = +206 mb (Stone, IAEA, INDC(NDS)-0833, 2021). None is given as a value, since a gradient at La didn't settle.", "The gradient at La didn't settle, since its Vzz of about +0.10 changes by 0.06 on a coarser mesh of k-points.", "Vzz at other sites: Pd +4.72 (with η = 0.96, so of unsure sign), Pt −31.3, P +2.97. Vzz at Pd and Pt is unsure, since it's what is left of large parts that cancel, on which our codes have disagreed.", "At another element's site that isn't called unsure, a coarser mesh of k-points may change the gradient by up to a quarter, or by 0.04 × 10²¹ V/m² where it is small."]}, "run_times": {"this_property": ["r²SCAN single point with electric field gradients (10 atoms, 2,178 k-points): 17 s on 16 vCPUs (AMD EPYC).", "r²SCAN single point with electric field gradients (10 atoms, 1,008 k-points): 31 s on 4 vCPUs (AMD EPYC).", "Together these used 6.6 vCPU-minutes."]}}